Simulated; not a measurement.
{"formula": "BiIn2Te4", "space_group": "P4/nnc", "property": "orbital make-up of the electronic states", "method": {"name": "r²SCAN+rVV10, with Löwdin's projections of the states", "program": "our DFT code", "known_error": "In our tests on 61 crystals, our DFT code and VASP agreed within 0.05 eV on a centre and 1 point on a share nine times in ten, but another choice of orbitals often changes a share by 10 to 60% of itself, and typically moves a centre by 0.1 eV, or by 0.3 for an early metal's d and 0.7 for a metal's p."}, "notes": ["Our DFT code projects the states on free atoms' orbitals, made orthogonal by Löwdin's method, and our own script averages over energy, so counts and shares are approximate.", "A shell's centre is the mean energy of the middle 80% of its filled states, over all its element's atoms, and its marks are the means around their 10% and 90% points. Its count includes its share of the bonds, so a formally empty shell has one too.", "Energies are from the valence-band top, and states are counted down to −17 eV. A shell may have gaps between its marks, so its centre is a mean and needn't be a level. Weight in a distant band can pull a mark far out, and the centre too.", "The shares of the highest filled and the lowest empty state are means over any states that are degenerate with them. Those within 0.3 eV can differ, since a flatter band nearby can outweigh that state.", "The rest of the states lies in shells that aren't named, such as most elements' outer s, or in no orbital, as between the atoms.", "These states are calculated without spin–orbit coupling, which would split Bi 6p, In 5p and Te 5p.", "The remaining notes are on the crystal's structure and ground state.", "Without spin–orbit coupling, the gap in r²SCAN+rVV10 of a compound of Pb, Bi or Po can be far wider than the real one, as it is in PbTe and Bi₂Te₃.", "With spin–orbit coupling a gap in r²SCAN+rVV10 is usually too narrow, so it needn't be nearer the real one than the gap without."], "caution": "The crystal's structure or ground state is in some doubt; see the notes after the results.", "structure": {"origin_choice": 2, "cell": {"a": 8.384, "c": 14.371}, "sites": [["Bi", "4e", 0.25, 0.25, 0.1386], ["In", "4c", 0.25, 0.75, 0.75], ["In", "4d", 0.25, 0.75, 0], ["Te", "16k", 0.0588, 0.5751, 0.1258]], "relaxed_in": "r²SCAN+rVV10", "starting_structure": "a guess, made by putting other elements into another crystal's structure, and relaxing or resizing it with learned potentials"}, "values": {"filled_shells": {"Bi 6s": {"electrons_per_atom": 2.0, "centre_eV": -10.49, "lower_mark_eV": -12.3, "upper_mark_eV": -5.3}, "Bi 6p": {"electrons_per_atom": 2.7, "centre_eV": -2.61, "lower_mark_eV": null, "upper_mark_eV": -1.0}, "In 5s": {"electrons_per_atom": 1.1, "centre_eV": -5.76, "lower_mark_eV": -11.2, "upper_mark_eV": -3.2}, "In 5p": {"electrons_per_atom": 1.7, "centre_eV": null, "lower_mark_eV": null, "upper_mark_eV": -1.3}, "Te 5s": {"electrons_per_atom": 1.8, "centre_eV": -10.62, "lower_mark_eV": -11.8, "upper_mark_eV": -6.5}, "Te 5p": {"electrons_per_atom": 4.3, "centre_eV": -2.1, "lower_mark_eV": -4.7, "upper_mark_eV": -0.6}}, "shares_within_0.3_eV_of_the_valence_band_top_percent": {"Te 5p": 83, "Bi 6p": 7, "Bi 6s": 5, "In 5p": 2, "Te 5s": 1, "the rest": 2}, "shares_within_0.3_eV_of_the_conduction_band_bottom_percent": {"Te 5p": 32, "In 5s": 29, "Bi 6p": 23, "In 5p": 7, "Te 5s": 3, "Bi 6s": 1, "the rest": 5}, "shares_of_the_highest_filled_state_percent": {"Te 5p": 93, "Bi 6s": 4, "In 5p": 1, "the rest": 1}, "shares_of_the_lowest_empty_state_percent": {"Te 5p": 43, "In 5s": 42, "Bi 6p": 5, "Te 5s": 3, "In 5p": 2, "the rest": 5}}, "ground_state": {"method": "r²SCAN+rVV10", "program": "our DFT code", "energy_above_hull_meV_per_atom": 0, "magnetic_order": "none"}, "notes_on_the_results": {"notes": ["Part of In 5p lies far down, among the s bands, which pull its lower mark down to −11.1 eV, and can pull its centre too, which comes out at −4.67 eV, so neither is given as a value.", "Part of Bi 6p lies far down, among the s bands, which pull its lower mark down to −6.9 eV, so that isn't given as a value.", "The remaining notes are on the crystal's structure and ground state.", "The ground state's band edges weren't searched for again with spin–orbit coupling, so its gap with that may be too wide."]}, "run_times": {"this_property": ["Our DFT code, r²SCAN+rVV10 single point with density of states (28 atoms, 3×3×3 k-mesh, 196-point k-mesh for the density of states): 88 s on 16 vCPUs (AMD EPYC)."]}}